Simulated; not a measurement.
{"formula": "GdCu2InO4", "space_group": "P-3m1", "property": "band gap", "method": {"name": "HSE06, without phonons or spin–orbit coupling", "program": "dft", "known_error": "In our tests on 80 compounds of Cu or Ag, HSE06 missed the measured gap by 0.35 eV on average, and was usually too narrow."}, "notes": ["Whether the gap is direct is judged in the zone of the magnetic cell, which is twice as large as the crystal's primitive cell and folds its bands.", "HSE06 with spin–orbit coupling isn't set up here for magnets.", "Spin–orbit coupling, which is left out, may change this gap.", "The remaining notes are on the crystal's structure and ground state.", "r²SCAN binds monovalent Cu in oxides too weakly against divalent Cu and the metal, by about 0.1 eV for each Cu atom in our test against measurement. So it makes Cu₂O unstable against CuO and Cu, though the real one is stable.", "r²SCAN can choose the wrong magnetic order, or give one to a crystal that really has none."], "structure": {"cell": {"a": 3.47, "c": 11.423}, "sites": [["Gd", "1a", 0, 0, 0], ["Cu", "2d", "1/3", "2/3", 0.2548], ["In", "1b", 0, 0, 0.5], ["O", "2d", "1/3", "2/3", 0.0966], ["O", "2d", "1/3", "2/3", 0.4142]], "relaxed_in": "r²SCAN", "starting_structure": "a calculated one from the Open Quantum Materials Database"}, "values": {"band_gap_eV": 1.83, "gap_type": "indirect", "least_direct_gap_eV": 1.96, "band_gap_with_spin_orbit_eV": null}, "ground_state": {"method": "r²SCAN", "program": "dft", "energy_above_hull_meV_per_atom": 58, "band_gap_eV": 0.86, "magnetic_order": "antiferromagnetic"}, "run_times": {"this_property": ["HSE06 single point with band energies (16 atoms, 36 k-points, bands at 5 k-points, spin-polarised): 2.2 min on 16 vCPUs (Intel Xeon)."]}}